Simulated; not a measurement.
{"formula": "Ga2TiO5", "space_group": "Cmcm", "property": "Seebeck coefficient against doping and temperature", "of": {"carriers": "holes"}, "method": {"name": "Boltzmann equation at a constant relaxation time, on HSE06's bands with spin–orbit coupling, as our own script fitted them to its levels and r²SCAN's", "program": "The DFT code and BoltzTraP2 26.3.1", "known_error": "In our only tests with gaps over 1 eV in r²SCAN, on three oxides and TiCoSb, whose gaps reach 2.2 eV, it fell short of all 14 measured coefficients, typically by a third. Our checks add no k-points between the lines that a note describes, so a value can occasionally be off by several times what they show, above all where many bands cross near an edge, as in a supercell."}, "notes": ["Each mass is that of one parabolic band with as many holes and the same conductivity or Seebeck coefficient.", "The values without an axis are for grains of all orientations side by side.", "While one sign of carrier conducts, the coefficient depends on how the relaxation time changes with energy, and not on its length. The second set of values has scattering in proportion to the density of states, which in doped crystals missed measurements by more, nearly always falling short, and sometimes had the wrong sign.", "Doping only moves the Fermi level in the static crystal's bands, which is crude at 10²¹ per cm³. Phonon drag and polarons are left out, and whether the crystal can be so doped or so heated isn't calculated.", "The remaining notes are on the crystal's structure and ground state.", "In a wide-gap oxide of Ti, V, Nb, Ta, Mo or W, the gap in r²SCAN is typically 0 to 15% below the measured edge of absorption, by our tests."], "caution": "Some of these results are doubtful; see the notes after them.", "structure": {"cell": {"a": 3.618, "b": 9.808, "c": 9.999}, "sites": [["Ga", "8f", 0, 0.1375, 0.0577], ["Ti", "4c", 0, 0.8217, 0.25], ["O", "4c", 0, 0.2507, 0.25], ["O", "8f", 0, 0.0459, 0.6186], ["O", "8f", 0, 0.3076, 0.5751]], "relaxed_in": "r²SCAN", "starting_structure": "a calculated one from the Materials Project"}, "values": {"net_doping_per_cm3": [1e+18, 1e+19, 1e+20, 1e+21], "seebeck_coefficient_microvolt_per_K": {"300 K": [652, 454, 258, 92], "600 K": [741, 543, 346, 164], "900 K": [798, 600, 403, 213]}, "seebeck_coefficient_with_scattering_by_density_of_states_microvolt_per_K": {"300 K": [615, 416, 221, 55], "600 K": [689, 490, 293, 106], "900 K": [737, 538, 341, 148]}, "seebeck_coefficient_by_axis_microvolt_per_K": {"a": {"300 K": [649, 451, 255, 89], "600 K": [741, 543, 346, 166], "900 K": [798, 600, 402, 213]}, "b": {"300 K": [642, 444, 249, 96], "600 K": [750, 551, 356, 182], "900 K": [832, 634, 437, 254]}, "c": {"300 K": [658, 460, 264, 93], "600 K": [738, 540, 342, 155], "900 K": [786, 588, 390, 198]}}, "conductivity_over_relaxation_time_1e18_per_ohm_m_s": {"300 K": [0.02, 0.2, 2.0, 17], "600 K": [0.016, 0.16, 1.6, 14], "900 K": [0.013, 0.13, 1.3, 12]}, "conductivity_over_relaxation_time_by_axis_1e18_per_ohm_m_s": {"a": {"300 K": [0.024, 0.24, 2.3, 19], "600 K": [0.019, 0.19, 1.9, 17], "900 K": [0.015, 0.15, 1.5, 14]}, "b": {"300 K": [0.0091, 0.091, 0.88, 7.0], "600 K": [0.0073, 0.073, 0.72, 6.6], "900 K": [0.0065, 0.065, 0.64, 6.2]}, "c": {"300 K": [0.027, 0.27, 2.7, 24], "600 K": [0.023, 0.23, 2.2, 20], "900 K": [0.017, 0.17, 1.7, 16]}}, "fermi_level_below_the_valence_band_top_eV": {"300 K": [-0.14, -0.08, -0.01, 0.09], "600 K": [-0.33, -0.21, -0.09, 0.06], "900 K": [-0.55, -0.37, -0.19, 0.01]}, "conductivity_mass_in_electron_masses": {"300 K": [1.4, 1.4, 1.4, 1.7], "600 K": [1.7, 1.7, 1.7, 1.9], "900 K": [2.1, 2.2, 2.2, 2.4]}, "seebeck_mass_in_electron_masses": {"300 K": [3.4, 3.4, 3.4, 3.3], "600 K": [3.4, 3.4, 3.4, 3.5], "900 K": [3.5, 3.5, 3.5, 3.6]}, "highest_power_factor_over_relaxation_time_1e10_W_per_m_K2_s": {"300 K": 16, "600 K": 39, "900 K": 54}, "doping_at_that_power_factor_per_cm3": {"300 K": 4e+20, "600 K": 1e+21, "900 K": 1e+21}, "seebeck_coefficient_at_that_power_factor_microvolt_per_K": {"300 K": 157, "600 K": 164, "900 K": 213}, "gap_of_these_bands_eV": 4.63}, "ground_state": {"method": "r²SCAN", "program": "dft", "energy_above_hull_meV_per_atom": 43, "magnetic_order": "none"}, "notes_on_the_results": {"notes": ["The bands are r²SCAN's, corrected by a fit to HSE06's own levels at 41 k-points. Near the edges the fit misses a point that is left out of it by about 5 meV, on average.", "The bands have a gap of 4.63 eV, against a gap of 3.40 eV in r²SCAN with spin–orbit coupling.", "Within 0.3 eV of their top, the valence bands have maxima at a point near k = (0.43, 0.67, 0) (4 valleys), at Γ (one valley, 0.09 eV lower), at the zone-boundary point k = (0.5, 0.5, 0) (2 valleys, 0.16 eV lower), at Γ (one valley, 0.21 eV lower) and further off at other points. Here k is in the reciprocal axes of the conventional cell. Valleys with a barrier of under 15 meV between them count as one. Where two bands cross, the interpolation can make the crossing look like a valley.", "The sums count the calculated bands' states within 1.2 eV of the band edges, with BoltzTraP2's limit on the Fermi function's argument (fd._FD_XMAX) set to 60. For the second set, our script finds the mean squared velocity at each energy in bins of 0.005 meV, on up to eight randomly shifted k-meshes.", "BoltzTraP2 interpolated the bands from 582 k-points that symmetry leaves distinct, and misses further points near the edges by about 1 meV. The crystal's lattice planes lie up to 10.0 Å apart, so each k-point near a band edge was put on a line of 12 across the zone, at right angles to those planes. As a check, the sums were repeated with lines of half as many, and with a Fourier series that is smoother from one line to the next, each time with other random shifts. That changes the given tables of Seebeck coefficients and conductivities by 3% or less, with a coefficient's size taken as at least 86 μV/K and at most 500.", "The highest power factor is sought among the dopings of 10¹⁷ to 10²¹ per cm³ that give the coefficient the carriers' own sign, and leave the Fermi level within 0.5 eV of the gap. At 600 and 900 K it is still rising at one of those limits."]}, "run_times": {"this_property": ["r²SCAN+SOC single point with band energies, 6 runs (16 atoms, 80 k-points): from 9 s (bands at 8 k-points) to 28 s (bands at 80 k-points) on 16 vCPUs (AMD EPYC), summing to 1.7 min.", "Gaussian-process model of a hybrid's correction to the bands, 3 runs: 2 s each on 4 vCPUs, summing to 6 s.", "HSE06+SOC single point with band energies, 2 runs (16 atoms, 24 k-points, light settings): 61 s (bands at 12 k-points) and 86 s (bands at 18 k-points) on 16 vCPUs (AMD EPYC).", "r²SCAN+SOC single point with band energies, 4 runs (16 atoms, 80 k-points): from 37 s (bands at 99 k-points) to 79 s (bands at 98 k-points) on 16 vCPUs (Intel Xeon), summing to 3.8 min.", "BoltzTraP2, band interpolation and Boltzmann transport, 3 runs (16 atoms, 15 bands): from 19 s (325 irreducible k-points) to 27 s (582 irreducible k-points) on 4 vCPUs (AMD EPYC), summing to 67 s.", "BoltzTraP2, band interpolation and search for valleys (16 atoms, 15 bands, 194 irreducible k-points): 3 s on 4 vCPUs (AMD EPYC).", "Together these used 2.2 vCPU-hours."]}}